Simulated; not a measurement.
{"formula": "CrTiF6", "space_group": "C2/m", "property": "dielectric response", "method": {"name": "r²SCAN+U (U = 1 eV on Cr and 1.4 eV on Ti) finite displacements for the vibrations and the Born charges, by forces and Berry phases, and HSE06 perturbation theory for the electronic permittivity, at 0 K, in its magnetic order", "program": "dft", "known_error": "In our tests of this method on magnetic insulators in which HSE06 gave a value, most of them with a U, the electronic permittivity was typically 5% from the measured one (12 crystals, whose mean errors reached 10%), and the static one typically 7% (15, many measured at room temperature, whose mean errors reached 21%)."}, "notes": ["Perturbation theory here doesn't take r²SCAN with spin, so the electronic permittivity is HSE06's, on the same structure.", "The indices and the reflectance, at normal incidence, hold well below the gap and above the vibrations, and the polarisability is by Clausius and Mossotti's relation. A single permittivity is a mean over directions, and the single index and the reflectance follow from the mean electronic permittivity. The principal indices are listed lowest first, and the birefringence is their spread.", "Tensors have x along a and y in the plane of a and b, and a Born tensor is that of the atom at its site's listed position, with a row for each direction of the field. An element's sites are numbered in the structure's order.", "The listed frequencies are harmonic, at Γ and transverse, with each degenerate set given once, and a negative one is imaginary. Stability away from Γ wasn't calculated.", "The remaining notes are on the crystal's structure and ground state.", "In our tests on five chlorides and bromides, the gap in r²SCAN with a U was up to 1.5 eV too narrow. We have tested no fluoride, whose gap may be several eV too narrow.", "r²SCAN+U can choose the wrong magnetic order, or give one to a crystal that really has none."], "caution": "Some of these results are doubtful; see the notes after them.", "values": {"static_permittivity": null, "electronic_permittivity": 2.47, "ionic_permittivity": null, "refractive_index": 1.57, "principal_refractive_indices": [1.552, 1.567, 1.597], "birefringence": 0.044, "reflectance_below_the_gap": 0.049, "electronic_polarisability_Å3_per_formula_unit": 8.27, "static_permittivity_tensor": null, "electronic_permittivity_tensor": [[2.5, 0, 0.07], [0, 2.46, 0], [0.07, 0, 2.46]], "born_charges_e": [{"site": "Cr", "mean": 3.53, "tensor": [[3.51, 0, 0.33], [0, 3.58, 0], [-0.15, 0, 3.51]]}, {"site": "Ti", "mean": 3.73, "tensor": [[3.43, 0, -0.8], [0, 4.05, 0], [0.45, 0, 3.7]]}, {"site": "F1", "mean": -1.17, "tensor": [[-1.8, 0, -0.7], [0, -0.6, 0], [-0.86, 0, -1.11]]}, {"site": "F2", "mean": -1.23, "tensor": [[-0.84, -0.59, 0.47], [-0.48, -1.61, 0.85], [0.36, 0.8, -1.25]]}], "infrared_active_frequencies_cm-1": [190, 196, 206, 252, 261, 269, 414, 424, 425, 510, 515, 524], "permittivity_that_each_adds": null, "other_optical_frequencies_cm-1": [-36, 108, 208, 262, 282, 305, 405, 495, 614], "highest_polar_longitudinal_frequency_cm-1": 718}, "structure": {"cell": {"a": 9.042, "b": 5.544, "c": 5.129, "beta": 125}, "sites": [["Cr", "2a", 0, 0, 0], ["Ti", "2d", 0, 0.5, 0.5], ["F", "4i", 0.2446, 0, 0.3665], ["F", "8j", 0.0582, 0.2441, 0.8089]], "relaxed_in": "r²SCAN+U (U = 1 eV on Cr and 1.4 eV on Ti)", "starting_structure": "a calculated one from the Alexandria database"}, "ground_state": {"method": "r²SCAN+U", "program": "dft", "energy_above_hull_meV_per_atom": 3, "magnetic_order": "ferromagnetic", "kind_of_order_is_decided_in_this_method": false}, "notes_on_the_results": {"notes": ["The static permittivity is too unsure to count as a result. A vibration at Γ is imaginary, at 36i cm⁻¹, so in r²SCAN+U the crystal would distort, unless zero-point motion or heat holds it. The ions' response holds only at a minimum. Moving the atoms along the vibration at 36i cm⁻¹ would lower the space group to P-1. As calculated, the static permittivity would be 5.93 along b, and from 5.42 to 6.00 in the plane of a and c, with a mean of 5.78.", "The lowest optical vibration's kinetic energy is 100% F, and the highest one's 100% F.", "By site, the lowest vibration's kinetic energy is 100% F2.", "Where the gap without exact exchange is narrow or closed, as it is here, HSE06's electronic permittivity can be far off.", "The structure's symmetry forbids piezoelectricity.", "For comparison, the crystal was relaxed again and calculated wholly in PBEsol, with a U of 2.8 eV on Cr and 4 eV on Ti. Its volume there is 1.1% larger. Its gap on the k-mesh is then 1.79 eV. That gives a mean electronic permittivity of 2.79 and a static one of 6.21, with the lowest vibration at 25i cm⁻¹. That relaxation, and any run in PBEsol with phonons or Berry phases, count in this record's times, but not in its values.", "The remaining notes are on the crystal's structure and ground state.", "Started from a learned potential's guess instead, DFT relaxes the crystal into another form, with space group P-1 and 12.51 Å³ per atom, which is 5 meV per atom lower, and which the energy above the hull doesn't count."]}, "run_times": {"this_property": ["r²SCAN+U finite-difference Γ-point phonons with their ground state (8 atoms, 192 k-points, spin-polarised): 3.4 min on 16 vCPUs (Intel Xeon).", "r²SCAN+U single point with Berry-phase polarisation, 15 runs (8 atoms, 392 k-points, spin-polarised): 17 to 55 s each on 16 vCPUs, summing to 8.2 min.", "HSE06 single point (8 atoms, 72 k-points, spin-polarised): 61 s on 16 vCPUs (Intel Xeon).", "HSE06 DFPT permittivity and Born charges with their ground state (8 atoms, 72 k-points, further k-points of its own for the field's response, spin-polarised): 3.0 min on 16 vCPUs (Intel Xeon).", "PBEsol+U single point, 5 runs (8 atoms, spin-polarised): from 6 s (48 k-points, light settings) to 22 s (7×7×7 k-mesh) on 4 vCPUs (Intel Xeon), summing to 53 s.", "PBEsol+U search for the lowest filling of the orbitals, 2 runs (8 atoms, 3×3×3 k-mesh, spin-polarised, light settings): 3 to 22 s each on 4 vCPUs (Intel Xeon).", "PBEsol+U relaxation (8 atoms, 105 k-points, spin-polarised, 6 steps): 26 s on 4 vCPUs (Intel Xeon).", "PBEsol+U single point with band energies (8 atoms, 7×7×7 k-mesh, bands at 151 k-points, spin-polarised): 11 s on 16 vCPUs (Intel Xeon).", "PBEsol+U single point with band energies (8 atoms, 7×7×7 k-mesh, bands at 17 k-points, spin-polarised): 24 s on 4 vCPUs (Intel Xeon).", "PBEsol+U DFPT Γ-point phonons, permittivity and Born charges with their ground state (8 atoms, 144 k-points, 192-point k-mesh for the field's response in a reduced basis, 1,760-point k-mesh for the sum of the electric susceptibility, spin-polarised): 4.7 min on 16 vCPUs (Intel Xeon).", "Together these used 5.6 vCPU-hours."]}}